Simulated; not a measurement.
{"film": "amorphous MgSiO₃", "gas": "H₂", "method": "Plane-wave PAW DFT in VASP 6.6.1, at Γ, in fixed periodic cells with one neutral molecule or atom of the gas. The learned potential PET-MAD-S 1.6, with D3, proposed the sites and paths, and chose the optimiser's steps. Any structure here was then relaxed on r²SCAN+rVV10's own forces, with a cutoff of 400 eV and VASP's standard PAW datasets for most non-metals. Those settings also gave the vibrations, and leave multiple bonds such as N₂'s about 1% too long. Energies are single points at those structures, with more accurate datasets and a cutoff of 600 eV, in r²SCAN+rVV10, rev-vdW-DF2, PBE0-D3(BJ) and r²SCAN. The last lacks long-range dispersion, and any of them may prefer another site or path than the first's. Spin is assumed to be absent. Energies have no zero-point or thermal term, unless they say so.", "cells": "The film is modelled by 5 periodic cells, with no surface, which were chosen from 8 for a low energy and a wide gap. They were quenched from the melt, with springs to keep hot anions from pairing: 5 by the learned potential NEP89, under 1 GPa, at a median of about 9 K/ps. The learned potential PET-MAD-S 1.6 then annealed each briefly and kept whichever of 210 or more local disturbances lowered it, and r²SCAN+rVV10 relaxed it to zero stress. This case tried 5 of them, with their atoms relaxed again in VASP.", "check_against_measurements": "This case has no verdict of its own. r²SCAN+rVV10's medians, with zero-point energy, were compared with measurements by marks that were set beforehand. For He, Ne, H₂, O₂, Ar and N₂ in plain, melt-quenched amorphous SiO₂ they're 0.07 eV from silica glass's heats of solution on average, and five bind too strongly. That passes the mark of 0.1 eV, but is 64% of their mean size, so it shows little more than that they're small. SiO₂ of ordinary density that was built by bond switching does the same.", "known_errors": "These are in r²SCAN+rVV10, with percentages of the values' mean size. A case's cells scatter by 0.12 eV (33%) on average, as a standard deviation, so a median of five is itself rough. In cells of 22 films, nearly all of light elements, eight k-points, relaxing at the final settings, or single points in a second code (our DFT code) each moved the value by at most 0.006 eV (under 2%) on average, as did eight copies of the cell with one molecule, in the learned potential. A harder search from another seed found a site more than 0.05 eV lower in 1 of 30 cells, by 0.38 eV (57% of that one).", "film_alone": {"atoms_in_a_cell": {"Mg": 22, "O": 66, "Si": 22}, "density_g_per_cm3": 2.81, "median_gap_at_Γ_eV": {"r²SCAN+rVV10": 4.24, "rev-vdW-DF2": 3.65, "PBE0-D3(BJ)": 6.2, "r²SCAN": 4.34}}, "definitions": "A cell's energy of solution is that of moving one molecule or atom from the vacuum to the lowest site found in that cell, and is negative where it binds. The gas has to stay whole, with no new covalent bond, though it may bind to a metal's ion, and H₂O, NH₃, HF and H₂ to any cation. The potential relaxed it from dozens of starts in each cell, and r²SCAN+rVV10 from the lowest few of those. A real film also has rare sites that cells so small lack, which could hold the first of a gas more tightly. The gas's vibrations are harmonic, with the film held. One whose force constant is negative or under 0.05 eV/Å² is listed as soft, and is raised to that wherever it's used. The film's strain energy is that of its atoms as they stand, with the gas taken away, minus the relaxed film's. Two of the film's atoms count as bonded up to 0.33 Å beyond their covalent radii's sum, but not a metal to a metal, Si or Ge, nor two cations that only share an edge. A bond is listed as broken or made only if their distance also changes by more than 0.5 Å.", "cells_with_a_value": 5, "free_gas_in_r²SCAN+rVV10": {"bonds_Å": [0.742], "wavenumbers_per_cm": [4400]}, "median_energy_of_solution_eV": {"r²SCAN+rVV10": -0.14, "rev-vdW-DF2": -0.08, "PBE0-D3(BJ)": -0.16, "r²SCAN": -0.02}, "methods_with_dispersion_agree": {"on_the_sign": true, "spread_eV": 0.08, "as_a_percent_of_r²SCAN+rVV10's": 57}, "r²SCAN+rVV10's_median_with_the_gas's_zero-point_energy_eV": 0.0, "by_cell": {"cell 1": {"energy_above_the_free_gas_eV": {"r²SCAN+rVV10": -0.14, "rev-vdW-DF2": -0.08, "PBE0-D3(BJ)": -0.16, "r²SCAN": -0.03}, "r²SCAN+rVV10": {"zero-point_energy_above_the_free_gas's_eV": 0.13, "gas's_wavenumbers_per_cm": [190, 420, 470, 520, 710, 4260], "gas's_bonds_Å": [0.752], "nearest_contacts_Å": "H···Mg 2.21, H···O 2.29, H···O 2.40, H···O 2.47, H···O 2.56, H···O 2.78", "gas's_Bader_charge": -0.01, "from_its_centre_to_the_untouched_film's_nearest_atom_Å": 2.22, "film's_largest_move_Å": "O 0.08", "film's_strain_energy_eV": 0.04, "film's_bonds_changed": "none", "gas's_atoms_from_its_centre_Å": "H -0.20 0.07 -0.31; H 0.20 -0.07 0.31", "film's_atoms_within_4_Å_of_that_centre": "Mg -1.69 -1.15 0.78; O -0.05 1.55 -2.05; O -0.26 -1.65 2.05; O 2.26 -1.24 1.02; O -2.72 0.51 -0.41; O 1.82 -1.63 -1.58; O 2.44 1.55 0.61; O -1.82 1.88 1.63; Si -2.52 1.98 0.20; Si 1.27 -2.23 1.99; O 0.52 3.30 -0.16; Si 2.94 -1.69 -0.42; Si -0.33 3.06 -1.49; Si -0.39 0.65 -3.34; O -2.74 -2.10 -0.55; Si 1.82 2.97 0.77; O -1.71 -0.26 -3.18; O -1.88 3.02 -0.89; Si 1.16 -1.91 -3.00; O 0.79 -0.44 -3.70; Mg 3.67 0.34 1.36"}}, "cell 2": {"energy_above_the_free_gas_eV": {"r²SCAN+rVV10": -0.14, "rev-vdW-DF2": -0.09, "PBE0-D3(BJ)": -0.18, "r²SCAN": -0.04}, "r²SCAN+rVV10": {"zero-point_energy_above_the_free_gas's_eV": 0.11, "gas's_wavenumbers_per_cm": [190, 230, 340, 510, 760, 4200], "gas's_bonds_Å": [0.755], "nearest_contacts_Å": "H···O 2.19, H···O 2.31, H···Mg 2.37, H···O 2.61, H···Si 2.71, H···O 2.76", "gas's_Bader_charge": -0.02, "from_its_centre_to_the_untouched_film's_nearest_atom_Å": 2.43, "film's_largest_move_Å": "Mg 0.09", "film's_strain_energy_eV": 0.03, "film's_bonds_changed": "none", "gas's_atoms_from_its_centre_Å": "H 0.03 -0.02 0.38; H -0.03 0.02 -0.38", "film's_atoms_within_4_Å_of_that_centre": "Mg 1.30 -1.94 -0.16; O -0.16 -0.65 2.46; O 0.06 0.75 -2.56; O 1.67 -1.27 -1.88; O 2.07 0.80 2.04; Si 1.45 -0.51 2.63; O -1.99 -1.99 -1.34; Mg -2.06 -0.59 2.36; O 2.03 -1.81 1.70; Si 0.88 -0.55 -3.07; O 0.10 -3.38 -0.02; O -1.96 -2.49 1.21; Si -1.46 -3.07 -0.27; O -1.49 2.28 2.52; O 1.71 2.65 -1.97; Si 0.42 2.30 -2.93; O -0.44 -1.42 -3.54; Mg -2.39 -0.92 -2.92; O -3.41 1.79 0.72"}}, "cell 3": {"energy_above_the_free_gas_eV": {"r²SCAN+rVV10": 0.03, "rev-vdW-DF2": 0.1, "PBE0-D3(BJ)": -0.01, "r²SCAN": 0.13}, "r²SCAN+rVV10": {"zero-point_energy_above_the_free_gas's_eV": 0.14, "gas's_wavenumbers_per_cm": [230, 310, 450, 570, 740, 4290], "gas's_bonds_Å": [0.75], "nearest_contacts_Å": "H···O 2.32, H···Mg 2.33, H···Mg 2.44, H···O 2.51, H···O 2.56, H···O 2.59", "gas's_Bader_charge": -0.02, "from_its_centre_to_the_untouched_film's_nearest_atom_Å": 2.36, "film's_largest_move_Å": "O 0.08", "film's_strain_energy_eV": 0.03, "film's_bonds_changed": "none", "gas's_atoms_from_its_centre_Å": "H -0.16 0.34 0.03; H 0.16 -0.34 -0.03", "film's_atoms_within_4_Å_of_that_centre": "Mg -0.24 -0.33 -2.33; Mg 1.97 0.60 1.31; O 0.41 0.60 2.46; O 0.52 -2.04 -1.56; O -2.03 0.17 -1.76; O 0.92 1.34 -2.27; O 2.45 -1.20 0.72; O -1.10 2.55 -1.14; Si -0.06 -0.87 2.98; O -1.41 -1.50 2.38; O 2.49 2.13 0.22; Si -2.48 1.69 -1.45; Si 0.10 2.71 -2.23; Mg 2.34 -2.53 -0.95; O 1.11 -2.03 2.78; Si -0.66 -3.12 -1.84; O 3.48 0.29 -1.21; O -3.38 1.68 -0.10; Si 2.45 -2.27 1.92; O -1.54 -3.56 -0.57"}}, "cell 4": {"energy_above_the_free_gas_eV": {"r²SCAN+rVV10": -0.14, "rev-vdW-DF2": -0.08, "PBE0-D3(BJ)": -0.17, "r²SCAN": -0.02}, "r²SCAN+rVV10": {"zero-point_energy_above_the_free_gas's_eV": 0.12, "gas's_wavenumbers_per_cm": [250, 280, 400, 440, 590, 4290], "gas's_bonds_Å": [0.751], "nearest_contacts_Å": "H···Mg 2.43, H···O 2.48, H···O 2.48, H···O 2.49, H···O 2.50, H···O 2.84", "gas's_Bader_charge": -0.01, "from_its_centre_to_the_untouched_film's_nearest_atom_Å": 2.45, "film's_largest_move_Å": "O 0.07", "film's_strain_energy_eV": 0.02, "film's_bonds_changed": "none", "gas's_atoms_from_its_centre_Å": "H 0.17 0.33 -0.03; H -0.17 -0.33 0.03", "film's_atoms_within_4_Å_of_that_centre": "Mg 2.11 -1.10 -0.34; O 2.59 0.84 0.20; O 0.72 -2.54 -0.68; O -0.70 2.61 -0.55; O -2.36 -1.41 0.48; O -2.19 1.03 1.51; O -0.70 -0.79 -2.73; O 1.82 0.00 -2.31; Mg -0.56 1.42 2.62; O 1.50 0.70 2.55; Si -3.19 -0.10 1.01; O 1.31 -2.02 2.35; Mg -0.48 -3.37 0.75; Si 0.80 -0.78 -3.32; Si 2.88 1.07 1.76; O 0.28 3.14 1.82; Si 0.27 3.63 0.25; Si 1.18 -0.73 3.38; O -0.35 -0.32 3.68; Si -1.48 2.77 -2.04; O -2.51 1.60 -2.30; Mg 3.00 2.26 -1.13; Si -3.18 -2.29 -0.66"}}, "cell 5": {"energy_above_the_free_gas_eV": {"r²SCAN+rVV10": -0.09, "rev-vdW-DF2": -0.02, "PBE0-D3(BJ)": -0.13, "r²SCAN": 0.02}, "r²SCAN+rVV10": {"zero-point_energy_above_the_free_gas's_eV": 0.15, "gas's_wavenumbers_per_cm": [240, 390, 530, 680, 860, 4180], "gas's_bonds_Å": [0.756], "nearest_contacts_Å": "H···Mg 2.09, H···O 2.13, H···O 2.33, H···O 2.53, H···O 2.62, H···O 2.67", "gas's_Bader_charge": -0.02, "from_its_centre_to_the_untouched_film's_nearest_atom_Å": 2.13, "film's_largest_move_Å": "O 0.07", "film's_strain_energy_eV": 0.03, "film's_bonds_changed": "none", "gas's_atoms_from_its_centre_Å": "H 0.24 -0.07 -0.28; H -0.24 0.07 0.28", "film's_atoms_within_4_Å_of_that_centre": "Mg -0.25 -2.09 -0.03; O -1.43 1.61 1.16; O 0.07 -0.42 -2.58; O 1.57 2.23 -0.55; O 1.32 -2.17 -1.20; O 0.32 -2.06 1.93; O -1.83 -1.87 -1.14; O 0.41 0.47 2.80; Si -0.36 1.87 2.36; Mg -2.91 -0.13 -0.88; Si 1.31 -0.87 2.62; O 2.56 -0.58 1.67; O -2.03 1.42 -1.93; Mg -1.60 2.72 -0.45; Si 1.02 -1.76 -2.74; Si 2.73 1.58 -1.48; Mg 3.12 -1.53 -0.35; O -3.31 -0.77 0.96; O 3.48 0.38 -0.68; O 0.83 2.93 1.86; Si 0.62 0.73 -3.55; O 2.02 1.18 -2.90; Si 1.18 3.54 0.36"}}}, "run_times": ["r²SCAN+rVV10 relaxation and vibrations of the free gas, in VASP (2 atoms): 198 s on 16 vCPUs (AMD EPYC).", "single points in r²SCAN+rVV10, then rev-vdW-DF2, then r²SCAN, then PBE0-D3(BJ), in VASP, 17 runs (2 to 112 atoms): 162 to 1,727 s each on 16 vCPUs (AMD EPYC, Intel Xeon).", "r²SCAN+rVV10 relaxation of the film alone, in VASP, 11 runs (110 atoms): 108 to 597 s each on 16 vCPUs (AMD EPYC, Intel Xeon).", "the search for sites and paths with the learned potential PET-MAD-S 1.6, 5 runs (112 atoms): 7,224 to 10,473 s each on 16 vCPUs (AMD EPYC, Intel Xeon).", "r²SCAN+rVV10 relaxation of the gas at a site, in VASP, 17 runs (112 atoms): 108 to 392 s each on 16 vCPUs (AMD EPYC, Intel Xeon).", "r²SCAN+rVV10 search for the saddle at a top, in VASP, 38 runs (112 atoms): 230 to 1,200 s each on 16 vCPUs (AMD EPYC, Intel Xeon).", "r²SCAN+rVV10 relaxations from both sides of the highest top, in VASP, 5 runs (112 atoms): 1,012 to 1,466 s each on 16 vCPUs (AMD EPYC, Intel Xeon).", "single points in r²SCAN+rVV10, in VASP, 10 runs (110 atoms): 181 to 319 s each on 16 vCPUs (AMD EPYC, Intel Xeon).", "r²SCAN+rVV10 vibrations of the gas in the held film, in VASP, 10 runs (112 atoms): 410 to 844 s each on 16 vCPUs (AMD EPYC, Intel Xeon)."]}